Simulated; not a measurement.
{"formula": "Zr2Pd2InSb", "space_group": "I-42d", "property": "Seebeck coefficient against doping and temperature", "of": {"carriers": "electrons"}, "method": {"name": "Boltzmann equation at a constant relaxation time, on HSE06's bands with spin–orbit coupling, as our own script fitted them to its levels and r²SCAN's", "program": "The DFT code and BoltzTraP2 26.3.1", "known_error": "In our tests on 16 doped crystals with gaps under 1 eV in r²SCAN, it missed 66 measured coefficients by 20 μV/K in the median, and nine in ten by under 70."}, "notes": ["BoltzTraP2 interpolated the bands from 197 k-points that symmetry leaves distinct, and misses further points near the edges by about 3 meV.", "In an intermetallic compound of a transition metal, HSE06 can make the gap far too wide.", "The undoped values hang on the gap, and the coefficient above all on the assumption that electrons and holes have the same relaxation time. At 300 K they hold only for a perfect crystal, since a real one's defects can outnumber so few carriers. At 300 K the coefficient can be tens of μV/K off, since the sums count no state over 18 kT from the Fermi level.", "Each mass is that of one parabolic band with as many electrons and the same conductivity or Seebeck coefficient. Those are of the electrons alone, and count the undoped crystal's own among them.", "The values without an axis are for grains of all orientations side by side.", "While one sign of carrier conducts, the coefficient depends on how the relaxation time changes with energy, and not on its length. The second set of values has scattering in proportion to the density of states, which in doped crystals missed measurements by more, nearly always falling short, and sometimes had the wrong sign.", "The highest power factor is sought among the dopings of 10¹⁷ to 10²¹ per cm³ that give the coefficient the carriers' own sign, and leave the Fermi level within 0.5 eV of the gap.", "Doping only moves the Fermi level in the static crystal's bands, which is crude at 10²¹ per cm³. Phonon drag and polarons are left out, and whether the crystal can be so doped or so heated isn't calculated.", "The remaining notes are on the crystal's structure and ground state.", "In an intermetallic compound, boride, carbide or silicide of a transition metal, the gap in r²SCAN can be too wide as well as too narrow."], "structure": {"cell": {"a": 6.351, "c": 12.755}, "sites": [["Zr", "8c", 0, 0, 0.2455], ["Pd", "8d", 0.2559, 0.25, 0.125], ["In", "4a", 0, 0, 0], ["Sb", "4b", 0, 0, 0.5]], "relaxed_in": "r²SCAN", "starting_structure": "a calculated one from the Open Quantum Materials Database"}, "values": {"net_doping_per_cm3": [1e+18, 1e+19, 1e+20, 1e+21], "seebeck_coefficient_microvolt_per_K": {"300 K": [-539, -343, -160, -37], "600 K": [-560, -428, -235, -76], "900 K": [-222, -378, -281, -109]}, "seebeck_coefficient_with_scattering_by_density_of_states_microvolt_per_K": {"300 K": [-460, -271, -120, -18], "600 K": [-537, -376, -190, -44], "900 K": [-331, -376, -234, -69]}, "seebeck_coefficient_by_axis_microvolt_per_K": {"a": {"300 K": [-531, -336, -158, -41], "600 K": [-552, -428, -236, -81], "900 K": [-186, -368, -284, -114]}, "c": {"300 K": [-556, -357, -164, -28], "600 K": [-575, -428, -233, -66], "900 K": [-298, -398, -274, -99]}}, "conductivity_over_relaxation_time_1e18_per_ohm_m_s": {"300 K": [0.052, 0.52, 5.1, 44], "600 K": [0.056, 0.5, 4.9, 43], "900 K": [0.36, 0.61, 4.6, 41]}, "conductivity_over_relaxation_time_by_axis_1e18_per_ohm_m_s": {"a": {"300 K": [0.052, 0.52, 4.9, 44], "600 K": [0.055, 0.48, 4.7, 43], "900 K": [0.37, 0.61, 4.5, 42]}, "c": {"300 K": [0.052, 0.53, 5.5, 44], "600 K": [0.059, 0.53, 5.2, 42], "900 K": [0.34, 0.62, 4.8, 40]}}, "undoped_seebeck_coefficient_microvolt_per_K": {"300 K": -390, "600 K": -232, "900 K": -185}, "undoped_seebeck_coefficient_with_scattering_by_density_of_states_microvolt_per_K": {"300 K": -628, "600 K": -396, "900 K": -314}, "undoped_seebeck_coefficient_by_axis_microvolt_per_K": {"a": {"300 K": -364, "600 K": -188, "900 K": -146}, "c": {"300 K": -445, "600 K": -324, "900 K": -270}}, "undoped_conductivity_over_relaxation_time_1e18_per_ohm_m_s": {"300 K": 1.5e-05, "600 K": 0.023, "900 K": 0.35}, "undoped_conductivity_over_relaxation_time_by_axis_1e18_per_ohm_m_s": {"a": {"300 K": 1.5e-05, "600 K": 0.024, "900 K": 0.35}, "c": {"300 K": 1.4e-05, "600 K": 0.023, "900 K": 0.33}}, "undoped_carriers_of_each_sign_per_cm3": {"300 K": 190000000000000.0, "600 K": 3.2e+17, "900 K": 5.1e+18}, "fermi_level_above_the_conduction_band_bottom_eV": {"300 K": [-0.09, -0.03, 0.05, 0.25], "600 K": [-0.24, -0.12, 0.01, 0.24], "900 K": [-0.28, -0.22, -0.05, 0.22]}, "conductivity_mass_in_electron_masses": {"300 K": [0.54, 0.54, 0.55, 0.64], "600 K": [0.57, 0.57, 0.58, 0.66], "900 K": [0.6, 0.6, 0.61, 0.69]}, "seebeck_mass_in_electron_masses": {"300 K": [1.4, 1.4, 1.4, 1.2], "600 K": [1.4, 1.4, 1.4, 1.3], "900 K": [1.4, 1.4, 1.4, 1.3]}, "highest_power_factor_over_relaxation_time_1e10_W_per_m_K2_s": {"300 K": 13, "600 K": 32, "900 K": 53}, "doping_at_that_power_factor_per_cm3": {"300 K": 1e+20, "600 K": 3e+20, "900 K": 5e+20}, "seebeck_coefficient_at_that_power_factor_microvolt_per_K": {"300 K": -141, "600 K": -152, "900 K": -155}, "gap_of_these_bands_eV": 0.63}, "ground_state": {"method": "r²SCAN", "program": "dft", "energy_above_hull_meV_per_atom": 0, "magnetic_order": "none"}, "notes_on_the_results": {"notes": ["The bands are r²SCAN's, corrected by a fit to HSE06's own levels at 35 k-points. Near the edges the fit misses a point that is left out of it by about 2 meV, on average.", "The bands have a gap of 0.63 eV, against a gap of 0.53 eV in r²SCAN with spin–orbit coupling. HSE06 was made self-consistent on a thin k-mesh, which can widen a narrow gap by about 0.05 eV.", "Within 0.3 eV of their bottom, the conduction bands have minima at Γ (one valley), at a point near k = (0.11, 0, 1) (one valley, in one spin–orbit branch, 0.02 eV higher) and at the zone-boundary point k = (0, 0, 1) (one valley, shared by 3 bands of one spin, 0.02 eV higher). Here k is in the reciprocal axes of the conventional cell. Valleys with a barrier of under 15 meV between them count as one. Where the coupling parts the spins, a valley that is named for a point may lie beside it.", "The undoped crystal's own electrons and holes change the coefficient by 10 μV/K or more up to 10¹⁸ per cm³ at 600 K and up to 10¹⁹ at 900 K, and the second set's often at heavier doping and lower temperature too. Those values hang on the gap, and on giving electrons and holes the same relaxation time."]}, "run_times": {"this_property": ["r²SCAN+SOC single point with band energies, 6 runs (12 atoms, 75 k-points): from 19 s (bands at 5 k-points) to 50 s (bands at 74 k-points) on 16 vCPUs (AMD EPYC), summing to 3.5 min.", "Gaussian-process model of a hybrid's correction to the bands, 3 runs: 2 s each on 4 vCPUs (Intel Xeon), summing to 6 s.", "HSE06+SOC single point with band energies, 3 runs (12 atoms, 16 k-points, light settings): from 90 s (bands at 9 k-points) to 1.7 min (bands at 12 k-points) on 32 vCPUs (AMD EPYC), summing to 4.8 min.", "BoltzTraP2, band interpolation and Boltzmann transport (12 atoms, 24 bands, 197 irreducible k-points): 9 s on 4 vCPUs (Intel Xeon).", "BoltzTraP2, band interpolation and search for valleys (12 atoms, 24 bands, 197 irreducible k-points): 4 s on 4 vCPUs (Intel Xeon).", "Together these used 3.5 vCPU-hours."]}}